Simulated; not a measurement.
{"formula": "Mn2ZnN", "space_group": "Cmcm", "property": "electric field gradients and quadrupole couplings", "method": {"name": "r²SCAN", "program": "dft", "known_error": "In our tests on 74 crystals, none a known magnet or with a U, 83 quadrupole couplings lay typically 10% from the measured ones, but small ones can be far off, and in four salts with nearly degenerate d orbitals Fe's Mössbauer splittings were mostly 1.6 to 3 times too large."}, "notes": ["The gradients are for atoms at rest. Vzz is the tensor's principal value of largest size. A coupling is the size of eQVzz/h, for the isotope's tabulated quadrupole moment Q (Stone, IAEA, INDC(NDS)-0833, 2021).", "The gradients are those of the magnetic state, whose order, uneven filling of the orbitals or slight distortion can give a site a gradient or an asymmetry that the structure's symmetry forbids. Where it makes a site's atoms differ, the largest is given. An NQR line leaves out the hyperfine field of that order, which would split it.", "The remaining notes are on the crystal's structure and ground state.", "r²SCAN can give a metal moments that are too large, or that the real one lacks, and can choose the wrong order.", "r²SCAN's large moments on Mn made several metals' volumes over 5% too large in our tests."], "caution": "Some of these results are doubtful; see the notes after them.", "structure": {"cell": {"a": 2.997, "b": 4.801, "c": 13.096}, "sites": [["Mn", "8f", 0, 0.3342, 0.0876], ["Zn", "4c", 0, 0.68, 0.25], ["N", "4a", 0, 0, 0]], "relaxed_in": "r²SCAN", "starting_structure": "a calculated one from the Open Quantum Materials Database"}, "values": {"sites": {"Mn": {"Vzz_1e21_V_per_m2": 1.72, "asymmetry": 0.45, "Vzz_axis": "at 77° to its shortest bond (to N)", "isotope": "55Mn", "quadrupole_coupling_size_MHz": 13.8, "highest_NQR_line_MHz": 3.98}, "Zn": {"Vzz_1e21_V_per_m2": -4.96, "asymmetry": 0.03, "isotope": "67Zn", "quadrupole_coupling_size_MHz": 14.6, "highest_NQR_line_MHz": 4.39}, "N": {"Vzz_1e21_V_per_m2": 1.24, "asymmetry": 0.1, "isotope": "14N", "quadrupole_coupling_size_MHz": 0.613, "highest_NQR_line_MHz": 0.475}}}, "ground_state": {"method": "r²SCAN", "program": "dft", "energy_above_hull_meV_per_atom": 16, "magnetic_order": "antiferromagnetic"}, "notes_on_the_results": {"notes": ["By Löwdin's projections, Mn's d orbitals hold 5.63 electrons, and dxy + dx²−y² − (dxz + dyz)/2 − dz² is +0.05, with z along the axis of Vzz. These counts move charge from anions to cations, so they compare only between sites with like neighbours, and to about 0.03 electron. A positive imbalance makes Vzz more positive, but uneven p orbitals, which aren't counted, often outweigh it.", "At Zn and N, a coarser mesh of k-points may change the gradient by up to a quarter, or by 0.04 × 10²¹ V/m² where it is small.", "The remaining notes are on the crystal's structure and ground state.", "The crystal's relaxation began in space group P6_3/mmc with 8 atoms in the primitive cell, and didn't keep that symmetry."]}, "run_times": {"this_property": ["r²SCAN single point with electric field gradients, 2 runs (16 atoms, spin-polarised): 21 s (468 k-points) and 43 s (1,008 k-points) on 16 vCPUs (AMD EPYC).", "r²SCAN single point (16 atoms, 468 k-points, spin-polarised): 28 s on 16 vCPUs (AMD EPYC).", "Together these used 25 vCPU-minutes."]}}